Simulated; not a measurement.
{"formula": "Zr3Rh2Pd", "space_group": "Cmmm", "property": "orbital make-up of the electronic states", "method": {"name": "r²SCAN, with Löwdin's projections of the states", "program": "our DFT code", "known_error": "In our tests on 61 crystals, our DFT code and VASP agreed within 0.05 eV on a centre and 1 point on a share nine times in ten, but another choice of orbitals often changes a share by 10 to 60% of itself, and typically moves a centre by 0.1 eV, or by 0.3 for an early metal's d and 0.7 for a metal's p."}, "notes": ["Our DFT code projects the states on free atoms' orbitals, made orthogonal by Löwdin's method, and our own script averages over energy, so counts and shares are approximate.", "A shell's centre is the mean energy of the middle 80% of its filled states, over all its element's atoms, and its marks are the means around their 10% and 90% points. Its count includes its share of the bonds, so a formally empty shell has one too.", "Energies are from the Fermi level, and states are counted down to −12 eV, or −17 for Zr 4d. A shell may have gaps between its marks, so its centre is a mean and needn't be a level. Weight in a distant band can pull a mark far out, and the centre too.", "Densities of states are of both spins, and are converged to about 5%, except beside narrow peaks and in dips. Those at the Fermi level are averaged over about 0.1 eV, so beside a steep edge they take in its tail.", "The rest of the states lies in shells that aren't named, such as most elements' outer s, or in no orbital, as between the atoms. Most metals' empty p shells aren't projected on, so their neighbours' counts and shares take in part of that weight."], "structure": {"cell": {"a": 4.741, "b": 14.196, "c": 3.2}, "sites": [["Zr", "2a", 0, 0, 0], ["Zr", "4i", 0, 0.3288, 0], ["Rh", "4j", 0, 0.1621, 0.5], ["Pd", "2c", 0.5, 0, 0.5]], "relaxed_in": "r²SCAN", "starting_structure": "a calculated one from the Alexandria database"}, "values": {"filled_shells": {"Zr 4d": {"electrons_per_atom": 2.9, "centre_eV": -2.81, "lower_mark_eV": -4.8, "upper_mark_eV": -0.3}, "Rh 4d": {"electrons_per_atom": 8.3, "centre_eV": -3.21, "lower_mark_eV": -4.5, "upper_mark_eV": -1.7}, "Pd 4d": {"electrons_per_atom": 9.2, "centre_eV": -3.91, "lower_mark_eV": -4.9, "upper_mark_eV": -2.2}}, "states_at_the_fermi_level_per_eV_per_atom": 0.96, "mean_states_per_eV_per_atom_in_ranges_from_the_fermi_level": {"−1.5 to 0 eV": 0.57, "−0.3 to 0 eV": 0.9, "0 to 0.3 eV": 1.03, "0 to 1.5 eV": 1.2}, "shares_at_the_fermi_level_percent": {"Zr 4d": 58, "Rh 4d": 22, "Pd 4d": 7, "the rest": 14}, "states_at_the_fermi_level_per_eV_per_atom_of_its_element": {"Zr 4d": 1.1, "Rh 4d": 0.63, "Pd 4d": 0.38}}, "ground_state": {"method": "r²SCAN", "program": "our DFT code", "energy_above_hull_meV_per_atom": 86, "magnetic_order": "none"}, "notes_on_the_results": {"notes": ["Within 1.5 eV of the Fermi level the density of states, per eV and atom and averaged over about 0.1 eV, is highest (1.31) at +0.90 eV. Within 1.5 eV of the Fermi level it is lowest (0.33) at −1.30 eV."]}, "run_times": {"this_property": ["Our DFT code, r²SCAN single point with density of states (6 atoms, 704 k-points, 4,500-point k-mesh for the density of states): 35 s on 16 vCPUs (Intel Xeon)."]}}